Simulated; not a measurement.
{"formula": "C17H38N4O3", "space_group": "P1", "property": "Bader charges", "method": {"name": "r²SCAN+rVV10, with Bader's analysis of the density", "program": "our DFT code", "known_error": "In our tests on over 100 crystals, our DFT code's and VASP's mean charges of an element differed by 0.01 e in the median, and by about 0.3 e at most, in perchlorates, where our DFT code's match a calculation with all the electrons."}, "notes": ["Sites are numbered by element in the order of the structure's list, and are given only where an element's atoms differ by 0.05 e or more.", "A Bader charge is not an oxidation state: in a salt it's usually smaller, and in an alloy it also counts how the atoms share the space.", "Our own script averages the atoms' charges, and gives any maximum of the density on a bond between two like atoms of a non-metal or metalloid to those atoms.", "The remaining notes are on the crystal's structure and ground state.", "In a crystal of molecules, the gap in r²SCAN+rVV10 was typically 35 to 45% narrower than by G₀W₀ in our tests."], "caution": "The crystal's structure or ground state is in some doubt; see the notes after the results.", "values": {"mean_charges_e": {"C": 0.32, "H": 0.07, "O": -1.2, "N": -1.11}, "charges_of_unlike_sites_e": {"C1": 0.37, "C2": 0.35, "C3": 0.34, "C4": 0.34, "C5": -0.03, "C6": -0.02, "C7": -0.04, "C8": 0.58, "C9": 0.53, "C10": 0.35, "C11": 0.57, "C12": 0.37, "C13": 0.35, "C14": 0.34, "C15": 0.36, "C16": 0.35, "C17": 0.39, "H1": 0.02, "H2": 0.0, "H3": 0.01, "H4": 0.0, "H5": 0.01, "H6": 0.0, "H7": 0.05, "H8": 0.01, "H9": -0.03, "H10": 0.06, "H11": 0.04, "H12": 0.0, "H13": 0.0, "H14": 0.0, "H15": 0.0, "H16": 0.0, "H17": -0.01, "H18": 0.03, "H19": 0.62, "H20": -0.03, "H21": 0.05, "H22": 0.02, "H23": 0.0, "H24": 0.01, "H25": 0.61, "H26": 0.01, "H27": -0.01, "H28": 0.0, "H29": 0.01, "H30": -0.02, "H31": 0.0, "H32": 0.01, "H33": 0.61, "H34": 0.4, "H35": 0.0, "H36": 0.02, "H37": 0.05, "H38": -0.02, "N1": -1.09, "N2": -1.08, "N3": -1.14, "N4": -1.11}, "mean_basin_volumes_Å3": {"C": 7.6, "H": 6.4, "O": 16.4, "N": 10.2}}, "structure": {"cell": {"a": 7.626, "b": 9.078, "c": 9.033, "alpha": 117.91, "beta": 106.77, "gamma": 102.17}, "sites": [["C", "1a", 0, 0, 0], ["C", "1a", 0.0727, 0.7189, 0.1942], ["C", "1a", 0.1115, 0.8435, 0.3964], ["C", "1a", 0.1206, 0.9393, 0.1083], ["C", "1a", 0.3146, 0.731, 0.761], ["C", "1a", 0.4762, 0.5224, 0.3589], ["C", "1a", 0.5665, 0.3319, 0.7459], ["C", "1a", 0.5861, 0.6604, 0.3316], ["C", "1a", 0.5298, 0.8145, 0.9056], ["C", "1a", 0.6652, 0.1828, 0.4902], ["C", "1a", 0.7391, 0.3393, 0.6931], ["C", "1a", 0.659, -0.0116, 0.9359], ["C", "1a", 0.8099, 0.7019, 0.4034], ["C", "1a", 0.8481, 0.2929, 0.3559], ["C", "1a", 0.9701, 0.0319, 0.5715], ["C", "1a", 0.9988, 0.183, 0.5379], ["C", "1a", 0.9525, 0.2484, 0.2299], ["H", "1a", 0.0759, 0.3164, 0.6738], ["H", "1a", 0.1063, 0.0751, 0.6943], ["H", "1a", 0.0988, 0.1761, 0.4718], ["H", "1a", 0.1831, 0.7979, 0.4817], ["H", "1a", 0.1093, 0.2819, 0.3116], ["H", "1a", 0.1008, 0.1084, 0.0021], ["H", "1a", 0.2115, 0.712, 0.1863], ["H", "1a", 0.2181, 0.9804, 0.4557], ["H", "1a", 0.205, 1.0534, 0.2574], ["H", "1a", 0.2312, 0.9039, 0.061], ["H", "1a", 0.2212, 0.6254, 0.7652], ["H", "1a", 0.3222, 0.5102, 0.3238], ["H", "1a", 0.2524, 0.8339, 0.7869], ["H", "1a", 0.3046, 0.6693, 0.6204], ["H", "1a", 0.4482, 0.3442, 0.6551], ["H", "1a", 0.4696, 0.3884, 0.2628], ["H", "1a", 0.5025, 0.2038, 0.7322], ["H", "1a", 0.55, 0.5587, 0.5017], ["H", "1a", 0.5172, 0.6859, 0.1191], ["H", "1a", 0.5686, 0.7881, 0.4104], ["H", "1a", 0.6151, 0.4431, 0.8906], ["H", "1a", 0.5463, 0.1956, 0.4009], ["H", "1a", 0.595, 0.054, 0.4736], ["H", "1a", 0.5963, 0.7147, 0.8592], ["H", "1a", 0.6583, 0.9588, 0.1885], ["H", "1a", 0.5954, 0.0891, -0.0146], ["H", "1a", 0.6521, -0.0389, 0.8014], ["H", "1a", 0.7009, 0.2831, 0.2803], ["H", "1a", 0.8227, 0.5794, 0.3066], ["H", "1a", 0.8543, 0.3245, 0.7857], ["H", "1a", 0.8699, 0.7231, 0.542], ["H", "1a", 0.8477, 0.0172, 0.6103], ["H", "1a", 0.8798, 0.607, 0.8482], ["H", "1a", 0.874, 0.8127, 0.1145], ["H", "1a", 0.97, 0.5795, 0.1336], ["H", "1a", 0.9113, 0.8834, 0.8537], ["H", "1a", 0.9337, 0.4355, 0.4757], ["H", "1a", 0.9566, 0.3418, 0.1833], ["O", "1a", 0.4937, 0.5865, 0.1376], ["O", "1a", 0.5301, 0.8549, 0.0787], ["O", "1a", 0.8242, 0.5054, 0.7125], ["N", "1a", 0.8123, 0.168, 0.4147], ["N", "1a", 0.9267, 0.8553, 0.408], ["N", "1a", 0.8634, 0.0586, 0.0744], ["N", "1a", 0.9819, 0.7788, 0.0787]], "relaxed_in": "r²SCAN+rVV10", "starting_structure": "a measured one from the Crystallography Open Database"}, "ground_state": {"method": "r²SCAN+rVV10", "program": "our DFT code", "energy_above_hull_meV_per_atom": 134, "magnetic_order": "none"}, "notes_on_the_results": {"notes": ["The basins leave out 4% of the cell, where the density is under 0.001 electrons per bohr³.", "The remaining notes are on the crystal's structure and ground state.", "The crystal's relaxation moved far from the starting structure.", "Its volume ends 6% smaller than in the measured structure from which it began. The calculation leaves out thermal and zero-point expansion."]}, "run_times": {"this_property": ["Our DFT code, r²SCAN+rVV10 single point with Bader charges (62 atoms, 80 k-points): 41 s on 16 vCPUs (AMD EPYC)."]}}